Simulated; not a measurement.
{"formula": "BaTc2O8", "space_group": "C2/m", "property": "orbital make-up of the electronic states", "method": {"name": "r²SCAN, with Löwdin's projections of the states", "program": "our DFT code", "known_error": "In our tests on 61 crystals, our DFT code and VASP agreed within 0.05 eV on a centre and 1 point on a share nine times in ten, but another choice of orbitals often changes a share by 10 to 60% of itself, and typically moves a centre by 0.1 eV, or by 0.3 for an early metal's d and 0.7 for a metal's p."}, "notes": ["Our DFT code projects the states on free atoms' orbitals, made orthogonal by Löwdin's method, and our own script averages over energy, so counts and shares are approximate.", "A shell's centre is the mean energy of the middle 80% of its filled states, over all its element's atoms, and its marks are the means around their 10% and 90% points. Its count includes its share of the bonds, so a formally empty shell has one too.", "What a shell has below the lowest energy that is counted, as in the 2s bands of N, O and F, is left out, so its count can be short.", "Energies are from the valence-band top, and states are counted down to −12 eV, or −17 for Ba 5p. A shell may have gaps between its marks, so its centre is a mean and needn't be a level. Weight in a distant band can pull a mark far out, and the centre too.", "The shares of the highest filled and the lowest empty state are means over any states that are degenerate with them. Those within 0.3 eV can differ, since a flatter band nearby can outweigh that state.", "The rest of the states lies in shells that aren't named, such as most elements' outer s, or in no orbital, as between the atoms. Most metals' empty p shells aren't projected on, so their neighbours' counts and shares take in part of that weight.", "The empty d shell of Ba is projected on for the shares, and not for the counts.", "The d shell of Ba is wide enough to take in part of the neighbours' states, so its weight in the filled states can be too high.", "These states are calculated without spin–orbit coupling, which would split Ba 5p.", "The remaining notes are on the crystal's structure and ground state.", "The gap in r²SCAN is typically 20 to 30% too narrow, by our tests."], "values": {"filled_shells": {"Ba 5p": {"electrons_per_atom": 5.9, "centre_eV": -9.77, "lower_mark_eV": -9.9, "upper_mark_eV": -9.1}, "Tc 4d": {"electrons_per_atom": 4.2, "centre_eV": -4.17, "lower_mark_eV": -4.6, "upper_mark_eV": -3.8}, "O 2p": {"electrons_per_atom": 4.7, "centre_eV": -1.8, "lower_mark_eV": -4.4, "upper_mark_eV": -0.3}}, "shares_within_0.3_eV_of_the_valence_band_top_percent": {"O 2p": 98, "the rest": 1}, "shares_within_0.3_eV_of_the_conduction_band_bottom_percent": {"Tc 4d": 49, "O 2p": 44, "Ba 5d": 3, "the rest": 3}, "shares_of_the_highest_filled_state_percent": {"O 2p": 98, "the rest": 2}, "shares_of_the_lowest_empty_state_percent": {"Tc 4d": 50, "O 2p": 40, "Ba 5d": 9, "the rest": 1}}, "structure": {"cell": {"a": 7.412, "b": 7.699, "c": 7.329, "beta": 120.27}, "sites": [["Ba", "2a", 0, 0, 0], ["Tc", "4i", 0.383, 0, 0.6937], ["O", "4i", 0.1833, 0, 0.7443], ["O", "4i", 0.2814, 0, 0.4248], ["O", "8j", 0.0351, 0.3198, 0.81]], "relaxed_in": "r²SCAN", "starting_structure": "a calculated one from the Alexandria database"}, "ground_state": {"method": "r²SCAN", "program": "our DFT code", "energy_above_hull_meV_per_atom": 0, "magnetic_order": "none"}, "notes_on_the_results": {"notes": ["The highest energy at which Ba 5p holds most of the states is −9.70 eV, and the next band begins 4.70 eV above that."]}, "run_times": {"this_property": ["Our DFT code, r²SCAN single point with density of states, 2 runs (11 atoms, 100 k-points, 1,089-point k-mesh for the density of states): 10 to 36 s each on 16 vCPUs.", "Of these, the runs added for the analysis of the shells (methods run: r²SCAN) used 2.7 vCPU-minutes.", "Of these, the runs added for the analysis of the band edges (methods run: r²SCAN) used 9.6 vCPU-minutes.", "A calculation may also rest on runs that weren't added for it."]}}